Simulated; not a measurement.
{"formula": "Ti4AuGaN2", "space_group": "P-6m2", "property": "orbital make-up of the electronic states", "method": {"name": "r²SCAN, with Löwdin's projections of the states", "program": "our DFT code", "known_error": "In our tests on 61 crystals, our DFT code and VASP agreed within 0.05 eV on a centre and 1 point on a share nine times in ten, but another choice of orbitals often changes a share by 10 to 60% of itself, and typically moves a centre by 0.1 eV, or by 0.3 for an early metal's d and 0.7 for a metal's p."}, "notes": ["Our DFT code projects the states on free atoms' orbitals, made orthogonal by Löwdin's method, and our own script averages over energy, so counts and shares are approximate.", "A shell's centre is the mean energy of the middle 80% of its filled states, over all its element's atoms, and its marks are the means around their 10% and 90% points. Its count includes its share of the bonds, so a formally empty shell has one too.", "What a shell has below the lowest energy that is counted, as in the 2s bands of N, O and F, is left out, so its count can be short.", "Energies are from the Fermi level, and states are counted down to −12 eV, or −17 for Ga 4s. A shell may have gaps between its marks, so its centre is a mean and needn't be a level. Weight in a distant band can pull a mark far out, and the centre too.", "Densities of states are of both spins, and are converged to about 5%, except beside narrow peaks and in dips. Those at the Fermi level are averaged over about 0.1 eV, so beside a steep edge they take in its tail.", "The rest of the states lies in shells that aren't named, such as most elements' outer s, or in no orbital, as between the atoms. Most metals' empty p shells aren't projected on, so their neighbours' counts and shares take in part of that weight.", "These states are calculated without spin–orbit coupling, which would split Au 5d."], "structure": {"cell": {"a": 3.011, "c": 13.362}, "sites": [["Ti", "2g", 0, 0, 0.3388], ["Ti", "2h", "1/3", "2/3", 0.1683], ["Au", "1a", 0, 0, 0], ["Ga", "1d", "1/3", "2/3", 0.5], ["N", "2i", "2/3", "1/3", 0.2527]], "relaxed_in": "r²SCAN", "starting_structure": "a calculated one from the Open Quantum Materials Database"}, "values": {"filled_shells": {"Ti 3d": {"electrons_per_atom": 2.7, "centre_eV": -2.59, "lower_mark_eV": -6.1, "upper_mark_eV": -0.4}, "Au 5d": {"electrons_per_atom": 9.6, "centre_eV": -4.95, "lower_mark_eV": -6.2, "upper_mark_eV": -3.3}, "Ga 4s": {"electrons_per_atom": 1.2, "centre_eV": -6.28, "lower_mark_eV": -9.2, "upper_mark_eV": -3.0}, "Ga 4p": {"electrons_per_atom": 2.3, "centre_eV": -2.92, "lower_mark_eV": -7.4, "upper_mark_eV": -1.1}, "N 2p": {"electrons_per_atom": 4.1, "centre_eV": -5.62, "lower_mark_eV": -6.8, "upper_mark_eV": -4.7}}, "states_at_the_fermi_level_per_eV_per_atom": 0.52, "mean_states_per_eV_per_atom_in_ranges_from_the_fermi_level": {"−1.5 to 0 eV": 0.56, "−0.3 to 0 eV": 0.35, "0 to 0.3 eV": 0.47, "0 to 1.5 eV": 0.64}, "shares_at_the_fermi_level_percent": {"Ti 3d": 82, "Au 5d": 4, "Ga 4p": 3, "N 2p": 2, "the rest": 9}, "states_at_the_fermi_level_per_eV_per_atom_of_its_element": {"Ti 3d": 0.86, "Au 5d": 0.16, "Ga 4s": 0.009, "Ga 4p": 0.14, "N 2p": 0.037}}, "ground_state": {"method": "r²SCAN", "program": "our DFT code", "energy_above_hull_meV_per_atom": 18, "magnetic_order": "none"}, "notes_on_the_results": {"notes": ["Within 1.5 eV of the Fermi level the density of states, per eV and atom and averaged over about 0.1 eV, is highest (0.95) at +1.40 eV. Within 1.5 eV of the Fermi level it is lowest (0.25) at −0.25 eV."]}, "run_times": {"this_property": ["Our DFT code, r²SCAN single point with density of states (8 atoms, 588 k-points, 3,125-point k-mesh for the density of states): 64 s on 4 vCPUs (AMD EPYC)."]}}